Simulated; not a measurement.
{"formula": "InAs", "space_group": "F-43m", "property": "point defect", "of": {"defect": "interstitial Ru"}, "method": {"name": "HSE06 supercell at one k-point, with the atoms relaxed from where r²SCAN+rVV10 left them after a search in PBEsol, and corrected for its size, with r²SCAN+rVV10's changes of energy in a larger supercell of 128 atoms", "program": "VASP 6.6.1, with our DFT code for the band gap and the permittivities, and pydefect 0.10.1 for the correction", "known_error": "Twelve levels of V to Ni in five semiconductors, none an oxide or halide, lay 0.2 eV too near the valence band on average and up to 0.75; those tests had no larger supercell, no relaxation in the hybrid and no 4d or 5d guest. This method failed a later check on impurities in Ge, which was that check's only host with a gap under 1 eV. It missed 9 of 19 measured levels, and we allowed at most a fifth. With each missed one put at a band edge, it was off by 31% of the gap on average, and a guess of mid-gap by 24%. That leaves out 11 more, which it hadn't settled or hadn't been run for."}, "notes": ["Charges from +4 to −4 were calculated, in a supercell of 54 atoms whose images lie 12.9 Å apart. There, at one mean-value k-point, away from Γ, VASP relaxed 35 defect structures with PBEsol, and then, with r²SCAN+rVV10, the best at each charge that the defect held. A relaxation stops, often at its first step in the second functional, once it is predicted to gain under 4 meV more in the first or 8 meV in the second, and that gain is counted. One that runs out of steps may have up to 50 meV left. The size correction (after Kumagai and Oba) uses a static permittivity of 14.9, from our DFT code's perturbation theory with r²SCAN. That functional gives this crystal a direct gap of only 0.15 eV, so the permittivity is a rough one, from a coarse k-mesh that avoids the points of high symmetry.", "Where Ru has a partly filled d or f shell, its levels are less sure, since its starting structures and spins come from semilocal functionals, and a hybrid too can misplace such a shell.", "Each charge's spin was chosen at a k-point that splits degenerate levels, and in PBEsol unless another came close there, so a higher one may be the true one. Only its likeliest places were calculated, so a lower one may have been missed. Only the nearest neighbours are listed, so longer bonds may be left out."], "caution": "Some of these results are doubtful; see the notes after them.", "structure": {"cell": {"a": 6.082}, "sites": [["In", "4a", 0, 0, 0], ["As", "4c", 0.25, 0.25, 0.25]], "relaxed_in": "r²SCAN+rVV10", "starting_structure": "a measured one from the Crystallography Open Database"}, "values": {"host_band_gap_eV": 0.43, "stable_charges": [1, 0], "further_charges_may_be_stable": true, "transition_levels": [{"charges": "+1/0", "above_valence_band_eV": null, "below_conduction_band_eV": null}]}, "ground_state": {"method": "r²SCAN+rVV10", "program": "our DFT code", "energy_above_hull_meV_per_atom": 0, "magnetic_order": "none"}, "notes_on_the_results": {"notes": ["VASP then relaxed the perfect cell and eleven of the defect's structures in HSE06, on the same lattice but without dispersion forces. The perfect cell's atoms hardly moved. The valence-band top is the perfect cell's highest level, moved by r²SCAN's step from its k-point to the true top, and the gap of 0.4 eV is HSE06's by our DFT code.", "With r²SCAN+rVV10, VASP also relaxed the states that are stable or nearly so in a larger supercell, of 128 atoms whose images lie 17.2 Å apart, and corrected them likewise. That changed their energies by +0.19 eV at +3, +0.11 eV at +2, +0.02 eV at +1 and +0.12 eV at 0. HSE06 wasn't run in that cell, and its energies at those charges are given the same changes.", "As the Fermi level rises through the gap, the defect's charge goes from +1 to 0. (+1/0) isn't settled: at a charge of 0, a further electron may well be held like the one before it, but this method can't show by how much. It isn't known whether the defect can turn negative.", "Counting from the valence-band top, the study from r²SCAN+rVV10's energies, in the same gap, has (+2/+1) at 0.04 eV; (+1/0) not settled.", "At a charge of +1, with three unpaired electrons and 84% of the atoms' spin on one Ru, it has 4 As at 2.55 to 2.77 Å and 3 In at 2.77 to 3.09 Å.", "The defect's own relaxation in HSE06 gained 0.03 eV at +4, 0.03 eV at +3, 0.06 eV at +2, 0.04 eV at +1, 0.02 eV at 0, 0.06 eV at −1, 0.08 eV at −2, 0.03 eV at −3 and 0.05 eV at −4.", "These further numbers aren't settled. By HSE06's own states, at +4, +3, +2, +1, 0, −1, −2, −3 and −4, (+1/0) lies 0.60 eV inside the conduction band.", "In r²SCAN another spin lay about as low at a charge of +2 and +1. The hybrid may not have been run with that spin, so such a charge may be more stable than it seems here.", "The functionals r²SCAN+rVV10, HSE06 and DD-RSH-CAM agree that this defect can turn positive (a donor level), but not on its charges: in r²SCAN+rVV10 it is stable at a charge of +2, +1 and 0; in HSE06 and DD-RSH-CAM at +1 and 0. A level counts here however deep it is, and needn't dope the crystal. Further charges may be stable in each. No level has a value in two of them. These results aren't independent: each hybrid starts from r²SCAN+rVV10's structures and spins and tries no other charge, and r²SCAN+rVV10 takes HSE06's band edges.", "Across a series of dopants between the atoms in this crystal, r²SCAN+rVV10 and HSE06 only partly agree on the trend of the levels that both give as values. Among 6 dopants, 15 pairs of those levels have the same charges and lie at least 5% of the gap apart in some functional, and both put 11 of these pairs in the same order. That leaves out any level that one of them doesn't settle, on which they may agree less. On whether a dopant can turn positive, negative, both or neither anywhere in the gap, they agree for 11 of the 11 whose stable charges both give. DD-RSH-CAM has too few of those levels to be compared.", "The remaining notes are on the crystal's structure and ground state.", "In r²SCAN+rVV10, a gap as narrow as this crystal's is often half the real one, or less."]}, "run_times": {"this_property": ["Our DFT code, r²SCAN single point, 2 runs (2 atoms): 2 s (6×6×6 k-mesh) and 6 s (9×9×9 k-mesh) on 4 vCPUs (AMD EPYC 9R45).", "Our DFT code, r²SCAN single point with band energies, 4 runs (2 atoms, 7×7×7 k-mesh): from 3 s (bands at 2 k-points) to 5 s (bands at 4 k-points) on 4 vCPUs, summing to 16 s.", "Our DFT code, HSE06 single point with band energies, 2 runs (2 atoms, 7×7×7 k-mesh): 5 s (bands at 1 k-point) and 17 s (bands at 2 k-points) on 16 vCPUs (AMD EPYC).", "Our DFT code, r²SCAN DFPT permittivity and Born charges with their ground state (2 atoms, 5×5×5 k-mesh): 16 s on 4 vCPUs (Intel Xeon Platinum 8488C).", "Our DFT code, r²SCAN DFPT Γ-point phonons with their ground state (2 atoms, 5×5×5 k-mesh): 31 s on 4 vCPUs (Intel Xeon Platinum 8259CL).", "pydefect, finite-size charge corrections, 61 runs: 1 to 3 s each on 4 vCPUs, summing to 2.6 min.", "Its runs, timed or not, include those on the perfect crystal, and the semilocal search for the defect's structures."]}}